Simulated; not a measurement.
{"formula": "Na3Pt9B5", "space_group": "Cmcm", "property": "Bader charges", "method": {"name": "r²SCAN, with Bader's analysis of the density", "program": "our DFT code", "known_error": "In our tests on over 100 crystals, our DFT code's and VASP's mean charges of an element differed by 0.01 e in the median, and by about 0.3 e at most, in perchlorates, where our DFT code's match a calculation with all the electrons."}, "notes": ["Sites are numbered by element in the order of the structure's list, and are given only where an element's atoms differ by 0.05 e or more.", "A Bader charge is not an oxidation state: in a salt it's usually smaller, and in an alloy it also counts how the atoms share the space.", "Our own script averages the atoms' charges, and gives any maximum of the density on a bond between two like atoms of a non-metal or metalloid to those atoms.", "Electrons between the atoms, as in an electride, count as an atom's unless the density has a maximum there.", "The values leave out spin–orbit coupling."], "structure": {"cell": {"a": 5.556, "b": 11.45, "c": 15.182}, "sites": [["Na", "4c", 0, 0.3158, 0.25], ["Na", "8f", 0, 0.4414, 0.0855], ["Pt", "4a", 0, 0, 0], ["Pt", "8f", 0, 0.1268, 0.6567], ["Pt", "8g", 0.2461, 0.5896, 0.25], ["Pt", "16h", 0.2479, 0.184, 0.0787], ["B", "4c", 0, 0.73, 0.25], ["B", "8f", 0, 0.0562, 0.1469], ["B", "8f", 0, 0.189, 0.528]], "relaxed_in": "r²SCAN", "starting_structure": "a measured one from the Crystallography Open Database"}, "values": {"mean_charges_e": {"Na": 0.83, "Pt": -0.49, "B": 0.38}, "charges_of_unlike_sites_e": {"Pt1": -0.35, "Pt2": -0.64, "Pt3": -0.59, "Pt4": -0.39, "B1": 0.41, "B2": 0.32, "B3": 0.42}, "mean_basin_volumes_Å3": {"Na": 8.6, "Pt": 20.3, "B": 6.5}}, "ground_state": {"method": "r²SCAN", "program": "our DFT code", "energy_above_hull_meV_per_atom": 0, "magnetic_order": "none"}, "run_times": {"this_property": ["Our DFT code, r²SCAN single point with Bader charges (34 atoms, 240 k-points): 53 s on 16 vCPUs (AMD EPYC)."]}}